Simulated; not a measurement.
{"material": "amorphous Co₅₁Fe₂₉B₂₀", "nominal_atomic_percent": {"B": 20.0, "Co": 51.0, "Fe": 29.0}, "how_its_cells_were_made": "The learned potential PET-OMat-S 1.0 cooled 4 melts of about 100 atoms (starting temperature 2500 to 2800 K) at 70 to 76 K/ps, with its pressure corrected to DFT's, to 45% of their starting temperature, and then to 300 K in a few ps. VASP, in r²SCAN at one k-point, with collinear spin from a ferromagnetic start, then relaxed each glass's atoms and volume at 0 K. So fast a quench leaves more disorder than a real glass has, and the composition may really crystallise or unmix.", "cell": "Number 4 of 4. One cell's values scatter about the glass's.", "atoms_in_the_cell": {"B": 20, "Co": 52, "Fe": 29}, "structure": {"method": "A learned potential's quench, relaxed in r²SCAN by VASP.", "cubic_cell_side_angstrom": 10.071, "positions_angstrom": {"B": [[3.89, 7.51, 10.02], [5.13, 2.62, 1.22], [1.48, 8.57, 3.55], [0.79, 0.64, 5.99], [6.71, 6.73, 7.2], [1.62, 1.18, 1.97], [2.85, 7.27, 8.58], [7.96, 3.82, 8.79], [8.88, 1.91, 3.21], [8.63, 8.8, 8.54], [5.03, 3.85, 7.64], [6.49, 9.72, 1.78], [7.99, 0.48, 8.57], [6.13, 0.48, 3.29], [3.81, 2.08, 5.18], [9.4, 9.65, 5.13], [5.59, 6.48, 2.57], [4.03, 9.2, 6.65], [1.6, 3.88, 7.41], [9.15, 7.94, 1.99]], "Co": [[9.22, 5.92, 2.47], [2.96, 1.39, 3.49], [9.63, 7.41, 0.08], [4.96, 7.23, 8.25], [6.41, 5.1, 8.4], [1.93, 8.13, 0.02], [6.73, 3.65, 0.48], [1.13, 8.75, 5.62], [0.42, 6.52, 6.05], [7.32, 9.4, 5.18], [5.11, 2.38, 3.3], [3.71, 7.05, 1.95], [0.11, 10.06, 9.39], [0.8, 2.84, 2.94], [4.67, 0.67, 1.61], [1.16, 1.83, 7.73], [3.81, 3.95, 4.5], [4.59, 3.91, 9.73], [0.8, 4.76, 0.96], [7.08, 1.1, 6.65], [3.35, 2.94, 7.02], [7.13, 1.67, 1.9], [9.32, 10.0, 7.06], [5.46, 7.92, 5.86], [4.06, 9.42, 9.11], [4.04, 1.73, 9.45], [2.08, 6.84, 4.26], [6.23, 4.48, 4.34], [8.37, 1.96, 9.88], [0.78, 2.29, 0.31], [0.5, 5.09, 4.14], [3.37, 8.83, 4.54], [4.74, 4.57, 2.17], [8.89, 2.23, 7.67], [2.74, 0.63, 5.92], [3.62, 5.28, 8.0], [9.96, 3.88, 8.94], [1.26, 5.79, 8.43], [4.36, 6.34, 4.22], [7.3, 7.43, 1.73], [7.14, 1.91, 4.38], [2.26, 0.5, 0.16], [3.0, 7.38, 6.58], [3.02, 2.76, 1.44], [9.58, 1.06, 1.64], [0.56, 9.18, 1.73], [5.57, 8.47, 0.51], [8.27, 7.81, 6.61], [7.33, 7.36, 9.13], [4.67, 0.91, 7.4], [6.19, 0.69, 9.84], [10.02, 4.12, 6.36]], "Fe": [[9.27, 1.79, 5.33], [2.93, 9.29, 2.16], [6.94, 7.15, 4.13], [2.31, 3.52, 9.27], [5.52, 2.8, 5.9], [8.96, 3.44, 1.57], [8.36, 5.76, 5.3], [0.43, 7.91, 7.94], [9.56, 7.79, 4.07], [5.57, 6.05, 0.38], [8.27, 5.46, 0.18], [2.44, 4.77, 2.83], [8.79, 5.78, 7.85], [7.57, 3.74, 6.45], [8.62, 3.78, 4.0], [0.78, 0.41, 3.83], [2.1, 9.57, 7.85], [5.31, 8.62, 3.15], [5.22, 5.48, 6.22], [6.38, 2.5, 8.37], [1.22, 6.95, 2.04], [2.4, 5.15, 5.92], [1.6, 2.76, 5.22], [5.11, 0.34, 5.09], [7.11, 5.03, 2.33], [8.28, 9.75, 3.09], [6.39, 9.21, 7.83], [8.1, 9.44, 0.46], [2.9, 5.61, 0.34]]}}, "density": {"method": "The volume that VASP's r²SCAN gave after the learned potential's quench.", "known_error": "Against 31 measured amorphous metals it was 3% high on average, and its root-mean-square error in a change was 9%.", "g_per_cm3": 7.97}}